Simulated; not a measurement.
{"formula": "Cu2ZnSiS4", "space_group": "Pc", "property": "point defect", "of": {"defect": "Si on Zn's site"}, "method": {"name": "r²SCAN supercell at one k-point, searched from several starting structures in PBEsol, corrected for its size, and set against HSE06's band edges", "program": "VASP 6.6.1, with our DFT code for the band edges and the permittivity, and pydefect 0.10.1 for the correction", "known_error": "This sort of defect wasn't checked systematically, but donors' levels deeper than 0.1 eV were 0.4 eV from measured ones on average, and anion vacancies' 0.6 eV; formation energies were 0.5 eV off for Schottky and Frenkel pairs, nearly all in halides, and a like calculation of neutral oxygen vacancies was 0.8 eV off."}, "notes": ["Charges from +2 to −4 were calculated, in a supercell of 64 atoms whose images lie 11.5 Å apart. There, at one mean-value k-point, away from Γ, VASP relaxed 28 defect structures with PBEsol, and then, with r²SCAN, the best at each charge that the defect held. A relaxation stops, often at its first step in the second functional, once it is predicted to gain under 4 meV more in the first or 8 meV in the second, and that gain is counted. One that runs out of steps may have up to 50 meV left. The size correction (after Kumagai and Oba) uses a static permittivity of 8.5 to 9.0 by axis.", "The remaining notes are on the crystal's structure and ground state.", "r²SCAN puts Cu's and Ag's filled d levels too high, so such a compound's gap is typically 0.6 to 1.1 eV too narrow, and can close."], "caution": "Some of these results are doubtful; see the notes after them.", "structure": {"cell": {"a": 6.112, "b": 6.368, "c": 9.575, "beta": 129.64}, "sites": [["Cu", "2a", 0, 0.1542, 0], ["Cu", "2a", 0.2458, 0.329, 0.7508], ["Zn", "2a", 0.747, 0.3254, 0.2467], ["Si", "2a", 0.5033, 0.1732, 0.499], ["S", "2a", 0.1566, 0.175, 0.5034], ["S", "2a", 0.3762, 0.3297, 0.2586], ["S", "2a", 0.6209, 0.1424, 0.9947], ["S", "2a", 0.8625, 0.3263, 0.7397]], "relaxed_in": "r²SCAN", "starting_structure": "a calculated one from the Materials Project"}, "values": {"host_band_gap_eV": 3.05, "stable_charges": [2, 0, -2, -3], "further_charges_may_be_stable": true, "transition_levels": [{"charges": "+2/0", "above_valence_band_eV": 1.26, "below_conduction_band_eV": 1.79}, {"charges": "0/-2", "above_valence_band_eV": 2.51, "below_conduction_band_eV": 0.54}, {"charges": "-2/-3", "above_valence_band_eV": 2.76, "below_conduction_band_eV": 0.29}], "formation_energy_with_fermi_level_at_valence_band_top_eV": {"+2": -0.33, "+1": 0.97, "0": 2.19, "-1": 4.88, "-2": 7.22, "-3": 9.98, "-4": 13.23}, "formation_energy_with_fermi_level_in_mid_gap_eV": 2.19, "growth_for_these_energies": {"favours_the_defect": "most", "chemical_potentials_from_elements_at_0_K_eV": {"Si": -0.28, "Zn": -1.1}, "in_equilibrium_with": ["solid Cu₄Si from our own calculations", "solid SiS₂ from the Materials Project", "solid Cu₅Si₂S₇ (structure by analogy)"]}, "opposite_growth": {"chemical_potentials_from_elements_at_0_K_eV": {"Si": -1.4, "Zn": -1.52}, "in_equilibrium_with": ["solid ZnS from the Materials Project", "solid Cu₃SiS₄ from Alexandria"], "adds_to_formation_energy_eV": 0.7}, "unpaired_electrons": {"+2": 0, "0": 0, "-2": 0, "-3": 1}, "capture_of_a_carrier": {"charge_before": 2, "captures": "electron", "zero_phonon_line_eV": 1.75, "relaxation_energy_eV": 0.65, "mean_phonon_energy_meV": 31, "huang_rhys_factor": 20.8, "classical_barrier_to_nonradiative_capture_eV": 0.47, "emission_peak_if_radiative_eV": 1.11, "emission_width_at_300_K_eV": 0.46}}, "ground_state": {"method": "r²SCAN", "program": "our DFT code", "energy_above_hull_meV_per_atom": 0, "magnetic_order": "none"}, "notes_on_the_results": {"notes": ["Aligned by the mean electrostatic potential, HSE06's valence-band top lies 0.75 eV below r²SCAN's, and its conduction-band bottom 0.15 eV above r²SCAN's, whose gap is 2.15 eV with the supercell's settings. Unless it is said below, a deep level stays put while those edges move, so its depth changes by that edge's shift.", "The level (+2/0) takes more than one electron at once, but there the charge +1 lies 0.04 eV higher, so near that a negative U isn't shown. The level (0/−2) takes more than one electron at once (negative U), and there the charge −1 lies 0.18 eV higher.", "At a charge of +2, it has 4 S at 2.17 to 2.21 Å, where Zn had 4 S at 2.33 Å. At a charge of 0, it has 3 S at 2.33 to 2.42 Å and 2 Cu at 2.50 to 2.65 Å, where Zn had 4 S at 2.33 Å (of which 1 S is now 3.83 Å away), and lies 1.6 Å off the site. At a charge of −2, it has 2 S at 2.22 to 2.50 Å, 1 Si at 2.30 Å and 1 Cu at 2.39 Å, where Zn had 4 S at 2.33 Å (of which 2 S are now 2.91 to 3.84 Å away), and lies 1.7 Å off the site. At a charge of −3, with one unpaired electron and 54% of the atoms' spin on one Si, one S and one Cu, it has 1 S at 2.10 Å, 1 Si at 2.22 Å and 2 Cu at 2.31 to 2.52 Å, where Zn had 4 S at 2.33 Å (of which 3 S are now 3.01 to 4.07 Å away), and lies 2.0 Å off the site, and one S atom has moved 1.2 Å off its site.", "At a charge of −4 it or the atoms near it can rearrange, but the best such structure that was found misses being stable by 0.20 eV where it comes nearest: it has 1 S at 2.14 Å, 1 Si at 2.19 Å, 1 Cu at 2.25 Å and 1 Zn at 2.44 Å, where Zn had 4 S at 2.33 Å (of which 3 S are now 3.48 to 4.33 Å away), and lies 2.4 Å off the site, and one Cu atom has moved 1.5 Å towards the defect's site.", "At a charge of +2 the defect can capture an electron from the conduction-band bottom, which frees 1.75 eV. The atoms then move, by 3.3 amu^½ Å in mass-weighted distance, and give 0.65 eV to phonons, so the emission peaks at 1.11 eV. Of that relaxation, 0.07 eV is the correction for the cell's size, mostly for the ions' polarisation beyond it. The motion and its forces are only those within the cell. By the forces that set off that motion, the phonons' mean energy is 31 meV, and so the Huang–Rhys factor is 21. That makes the band 0.33 eV wide at half its height in the cold, and 0.46 eV at 300 K. The two states' parabolas cross 0.47 eV up, which is the classical barrier to capture without light. Any error in HSE06's gap passes into these energies. This capture is at the level (+2/+1), 1.30 eV above the valence-band top and 1.75 eV below the conduction-band bottom. That isn't among the levels above, since the state at a charge of +1 misses being stable by 0.04 eV where it comes nearest. In that state, with one unpaired electron and 64% of the atoms' spin on one Si and two S, it has 4 S at 2.26 to 2.36 Å, where Zn had 4 S at 2.33 Å. Stiff modes rule the phonons' mean energy, so the Huang–Rhys factor is a lower bound. In our tests in GaN, this method's emission peaks were 0.15 to 0.9 eV too low.", "That near the conduction-band bottom, and at so high a charge, (−2/−3) may not lie in the gap at all, given the error of the correction for the cell's size.", "With the Fermi level less than 0.17 eV above the valence-band top its energy is below zero, so it would form until it had pushed the Fermi level back.", "The size correction reaches 2.7 eV, so the energy at a charge of −3 and −4 is less sure. At a charge of −3 it has moved so far that it is really an interstitial beside a vacancy. Only the nearest neighbours are listed, so longer bonds may be left out. HSE06 often makes so wide a gap too narrow, by a few tenths of an eV or, in the widest, by over 2 eV, so levels may lie further from one edge or both than is given, and one just inside the true gap may be missed. The edges' error also passes into the formation energies of charged states, and of those with a shallow or localised carrier."]}, "run_times": {"this_property": ["Our DFT code, r²SCAN single point (16 atoms, 36 k-points): 18 s on 4 vCPUs (Intel Xeon Platinum 8488C).", "Our DFT code, HSE06 single point with band energies (16 atoms, 36 k-points, bands at 3 k-points): 1.7 min on 16 vCPUs (AMD EPYC).", "Our DFT code, r²SCAN single point with band energies (16 atoms, 64 k-points, bands at 4 k-points): 24 s on 4 vCPUs (AMD EPYC).", "Our DFT code, r²SCAN DFPT Γ-point phonons, permittivity and Born charges with their ground state (16 atoms, 54 k-points, further k-points of its own for the field's response): 7.7 min on 4 vCPUs (Intel Xeon Platinum 8259CL).", "pydefect, finite-size charge corrections, 31 runs: 2 s each on 4 vCPUs (AMD EPYC), summing to 62 s.", "Its runs, timed or not, include those on the perfect crystal, and any on an element, but not those behind its hull of competing phases."]}}